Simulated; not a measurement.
{"formula": "GaAl2P3", "space_group": "Cc", "property": "point defect", "of": {"defect": "Ga vacancy"}, "method": {"name": "HSE06 supercell at one k-point, with the atoms held where r²SCAN left them after a search in PBEsol, and corrected for its size", "program": "VASP 6.6.1, with our DFT code for the band gap and the permittivities, and pydefect 0.10.1 for the correction", "known_error": "This sort of defect wasn't checked systematically, but donors' levels deeper than 0.1 eV were 0.3 eV from measured ones on average, and anion vacancies' 0.5 eV; it binds localised holes less deeply than our study in r²SCAN, by up to 2 eV in the widest gaps."}, "notes": ["At a charge of −1 or above, the vacancy's holes can bond the anions around it in many ways. So further starting structures brought those anions together, or moved one towards the empty site. The most promising new structures, if any, were also relaxed in r²SCAN, and count where it finds them clearly lower. A still lower one isn't ruled out.", "The remaining notes are on the crystal's structure and ground state.", "The gap in r²SCAN is typically 20 to 30% too narrow, by our tests."], "caution": "Some of these results are doubtful; see the notes after them.", "values": {"host_band_gap_eV": 2.29, "stable_charges": [3, 1, -1, -2, -3], "further_charges_may_be_stable": true, "transition_levels": [{"charges": "+3/+1", "above_valence_band_eV": 0.55, "below_conduction_band_eV": 1.74}, {"charges": "+1/-1", "above_valence_band_eV": 1.21, "below_conduction_band_eV": 1.08}, {"charges": "-1/-2", "above_valence_band_eV": 1.24, "below_conduction_band_eV": 1.05}, {"charges": "-2/-3", "above_valence_band_eV": 1.64, "below_conduction_band_eV": 0.65}]}, "structure": {"cell": {"a": 6.702, "b": 11.606, "c": 6.701, "beta": 109.48}, "sites": [["Ga", "4a", 0, 0.083, 0], ["Al", "4a", 0.0002, 0.2499, 0.5001], ["Al", "4a", 0.4996, 0.0834, 0.5], ["P", "4a", 0.3749, 0.4168, 0.1252], ["P", "4a", 0.3752, 0.2503, 0.6251], ["P", "4a", 0.3749, 0.0834, 0.125]], "relaxed_in": "r²SCAN", "starting_structure": "a calculated one from the Alexandria database"}, "ground_state": {"method": "r²SCAN", "program": "our DFT code", "energy_above_hull_meV_per_atom": 3, "magnetic_order": "none"}, "notes_on_the_results": {"notes": ["Charges from +3 to −3 were calculated, in a supercell of 48 atoms whose images lie 10.2 Å apart. There, at one mean-value k-point, away from Γ, VASP relaxed about 38 defect structures with PBEsol, and then, with r²SCAN, the best at each charge that the defect held. A relaxation stops, often at its first step in the second functional, once it is predicted to gain under 4 meV more in the first or 8 meV in the second, and that gain is counted. One that runs out of steps may have up to 50 meV left. The size correction (after Kumagai and Oba) uses a static permittivity of 10.1.", "VASP then ran HSE06 on eight of the defect's structures and on the perfect cell, with the atoms held. Those are the states that were stable in r²SCAN or might become so, and the hybrid hasn't tested any other charge. The valence-band top is the perfect cell's highest level, moved by r²SCAN's step from its k-point to the true top, and the gap of 2.3 eV is HSE06's by our DFT code.", "A hybrid can put a charge's structures and spins in another order than r²SCAN does, and tends to favour bonds between anions. So any other one that r²SCAN had relaxed was to be repeated too, if by r²SCAN's differences of energy it would come within 0.2 eV of being stable in HSE06, or within 0.8 eV where it has more such bonds than r²SCAN's choice. None came so near.", "As the Fermi level rises through the gap, the defect's charge goes from +3 to +1, then −1, then −2, then −3. (+3/+1) lies 0.55 eV above the valence-band top and 1.74 eV below the conduction-band bottom. It takes more than one electron at once, but there the charge +2 lies 0.10 eV higher, so near that a negative U isn't shown. (+1/−1) lies 1.21 eV above the valence-band top and 1.08 eV below the conduction-band bottom. It takes more than one electron at once (negative U), and there the charge 0 lies 0.38 eV higher. (−1/−2) lies 1.24 eV above the valence-band top and 1.05 eV below the conduction-band bottom. (−2/−3) lies 1.64 eV above the valence-band top and 0.65 eV below the conduction-band bottom.", "At a charge of −3, its 4 nearest P (at first 2.37 Å away) move about 0.1 Å inwards. At a charge of −2, with one unpaired electron and 59% of the atoms' spin on one P, its 4 nearest P (at first 2.37 Å away) move by up to 0.1 Å outwards and 0.2 Å inwards. At a charge of −1, with two unpaired electrons and 60% of the atoms' spin on two P, its 4 nearest P (at first 2.37 Å away) move by up to 0.2 Å inwards. At a charge of +1, one P atom nearby moves 2.4 Å, into the empty site, and then has 3 P at 2.27 Å. At a charge of +3, one P atom nearby moves 2.3 Å, into the empty site, and then has 3 P at 2.26 Å.", "With self-interaction taken out, the study in r²SCAN traps a hole 1.77 eV from the valence-band top, at a charge of −2. Methods can differ by half an eV or more on such a carrier, even on one structure.", "Where this defect's charge is +3, an atom has left its site, or a carrier lies some way off, so the defect has no clear centre. The size correction's point charge is then put at whichever of several places, among the defect's parts, makes the correction largest. One point charge describes so extended a defect only roughly, so that energy and its levels are less sure.", "Each charge's spin was chosen at a k-point that splits degenerate levels, and in PBEsol unless another came close there, so a higher one may be the true one. At a charge of +1 and +3 it has in effect become P on Ga's site beside a vacancy of P. No barrier to that change was calculated, so a plain vacancy may persist, with other levels. Only the nearest neighbours are listed, so longer bonds may be left out."]}, "run_times": {"this_property": ["Our DFT code, r²SCAN single point (12 atoms, 36 k-points): 8 s on 4 vCPUs (AMD EPYC).", "Our DFT code, HSE06 single point with band energies (12 atoms, 36 k-points, bands at 2 k-points): 63 s on 16 vCPUs (AMD EPYC).", "Our DFT code, r²SCAN single point with band energies (12 atoms, 84 k-points, bands at 4 k-points): 11 s on 4 vCPUs (AMD EPYC).", "Our DFT code, r²SCAN DFPT Γ-point phonons, permittivity and Born charges with their ground state (12 atoms, 4×4×4 k-mesh, 6×6×6 k-mesh for the density and further k-points of its own for the field's response): 83 s on 16 vCPUs (AMD EPYC).", "pydefect, finite-size charge corrections, 57 runs: 2 to 4 s each on 4 vCPUs, summing to 2.2 min.", "Its runs, timed or not, include those on the perfect crystal, and the semilocal search for the defect's structures."]}}